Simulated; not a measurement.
{"formula": "CsHg2MnBr8", "space_group": "P-1", "property": "relaxed structure and formation energy", "method": {"name": "r²SCAN+U+rVV10 (U = 1.7 eV on Mn)", "program": "dft", "known_error": "On oxides and halides with a U in our tests, it missed measured formation enthalpies by 0.03 eV per atom and volumes by 2% on average. Its competing phases and elements may have used any of our builds. Put on one zero, their energies agreed within 0.13 meV per atom in nine of ten, but about one magnetic run in fifty ended in another state."}, "notes": ["The values with spin–orbit coupling rest on a further run, with no atom moved and the spins started along c. All the others leave it out.", "The hull is built from a list of measured and predicted phases of these elements, in the same method. Most of those were relaxed by a learned potential and then loosely by DFT, which in a few left the potential's cell as it was.", "The energies of the metals with a U, and of O₂, F₂ and Cl₂, each have a shift that is fitted to measured formation enthalpies.", "A label such as Br1 counts that element's sites, in the structure's order.", "The formation energy is relative to bcc Cs, solid Hg, Mn's fitted energy and solid Br₂.", "Our list of phases has no other structure of this formula, so none was compared.", "In our tests on five chlorides and bromides, the gap in r²SCAN with a U was up to 1.5 eV too narrow.", "r²SCAN+U+rVV10 can choose the wrong magnetic order, or give one to a crystal that really has none."], "caution": "Some of these results are doubtful; see the notes after them.", "values": {"formation_energy_eV_per_atom": -0.911, "energy_above_hull_meV_per_atom": 46, "band_gap_eV": 0.45, "gap_is_direct": false, "least_direct_gap_eV": 0.59, "density_g_per_cm3": 5.44, "volume_Å3_per_atom": 31.23, "magnetic_order": "ferromagnetic", "kind_of_order_is_decided_in_this_method": false, "net_moment_μB_per_formula_unit": 4.0, "formation_energy_with_spin_orbit_eV_per_atom": -0.909, "band_gap_with_spin_orbit_eV": 0.43, "dimensions_of_bonding": 3, "is_polar": false, "nearest_neighbours_Å": {"Mn–Br": 2.42, "Hg–Br": 2.57, "Cs–Br": 3.74}, "neighbours": {"Cs": "12 Br at 3.74 to 3.96 Å [CsBr₁₂ cuboctahedron]", "Hg": "4 Br (1 at 2.57, 2 at 2.63 and 1 at 2.91 Å) [HgBr₄, with angles of 90 to 130°]", "Mn": "6 Br (2 at 2.42, 2 at 2.62 and 2 at 2.69 Å) [MnBr₆ octahedron, uneven bonds]", "Br1": "1 Hg at 2.63 Å, 1 Mn at 2.69 Å (Hg–Br–Mn 102°) and 2 Cs at 3.80 and 3.83 Å", "Br2": "1 Mn at 2.42 Å and 1 Cs at 3.87 Å", "Br3": "1 Hg at 2.57 Å, 1 Mn at 2.62 Å (Hg–Br–Mn 109°) and 1 Cs at 3.79 Å", "Br4": "2 Hg at 2.63 and 2.91 Å (90° apart) and 2 Cs at 3.74 and 3.96 Å"}, "shortest_distances_of_other_pairs_Å": {"Hg–Hg": 3.92}, "lowest_mixture_of_other_formulas": [{"formula": "HgBr2", "space_group": "Cmc2_1", "share_of_atoms": 0.5, "formation_energy_eV_per_atom": -0.542, "structure_is_from": "the Materials Project"}, {"formula": "CsMnBr3", "space_group": "P6_3/mmc", "share_of_atoms": 0.278, "formation_energy_eV_per_atom": -1.643, "structure_is_from": "the Materials Project"}, {"formula": "CsBr4", "space_group": "P2_1/c", "share_of_atoms": 0.139, "formation_energy_eV_per_atom": -0.894, "structure_is_by_analogy": true}, {"formula": "MnBr2", "space_group": "P-3m1", "share_of_atoms": 0.083, "formation_energy_eV_per_atom": -1.259, "structure_is_from": "the Materials Project"}], "energy_above_that_mixture_meV_per_atom": 46}, "structure": {"cell": {"a": 6.844, "b": 6.688, "c": 8.67, "alpha": 73.59, "beta": 83.59, "gamma": 80.65}, "sites": [["Cs", "1a", 0, 0, 0], ["Hg", "2i", 0.4522, 0.5018, 0.7806], ["Mn", "1g", 0, 0.5, 0.5], ["Br", "2i", 0.0629, 0.5672, 0.7811], ["Br", "2i", 0.2221, 0.1712, 0.5606], ["Br", "2i", 0.2903, 0.7176, 0.3658], ["Br", "2i", 0.4715, 0.2031, 0.0981]], "relaxed_in": "r²SCAN+U+rVV10 (U = 1.7 eV on Mn)", "before_relaxation": {"source": "a calculated one from the Alexandria database", "space_group": "P-1", "cell": {"a": 6.93, "b": 7.061, "c": 9.395, "alpha": 74.17, "beta": 79.32, "gamma": 81.76}, "sites": [["Cs", "1a", 0, 0, 0], ["Hg", "2i", 0.473, 0.5099, 0.7887], ["Mn", "1g", 0, 0.5, 0.5], ["Br", "2i", 0.096, 0.5633, 0.7661], ["Br", "2i", 0.2326, 0.2128, 0.5173], ["Br", "2i", 0.2576, 0.7211, 0.3425], ["Br", "2i", 0.465, 0.2146, 0.0835]]}}, "notes_on_the_results": {"notes": ["DFT reaches this structure both by itself and after a learned potential has taken the relaxation's first steps. No distortion of lower symmetry was looked for, except any that an order of spins or orbitals brings, so the crystal may be unstable against one.", "The crystal's relaxation moved far from the starting structure.", "Through its 4 Br, Hg shares an edge with 1 Hg, and corners with 2 Mn. Through its 6 Br, Mn shares corners with 4 Hg. That count leaves out Cs.", "The magnetic order is undecided, since the lowest states are too close to rank with confidence.", "The gap depends on the order: in r²SCAN+U+rVV10 and on the same k-points, another state, with opposed spins and no net moment, has a gap that is 0.11 eV wider.", "Occupations of the d shells' natural orbitals, out of 1 for each spin, with U = 1.7 eV on Mn: Mn, majority 1.00 × 4, 0.73 and minority 0.23, 0.13, 0.06 × 2, 0.03.", "The electrons with a U may settle in several states, and this is the lowest that a search found in this cell.", "The band gap is indirect, from a point near k = (−0.21, 0.08, 0.47) to the zone-boundary point k = (0.5, 0.5, 0). Both edges of the gap belong to the majority spin. The least direct gap within one spin lies at the zone-boundary point k = (0.5, 0.5, 0.5). Here k is in the reciprocal axes of the conventional cell."]}, "run_times": {"relaxation_and_ground_state": ["The learned potential PET-OMat, first guess at the structure, which DFT may not use (12 atoms): 8 s on 4 vCPUs (Intel Xeon).", "r²SCAN+U+rVV10 single point, 29 runs (spin-polarised): from 7 s (12 atoms, 24 k-points) to 3.3 min (48 atoms, 36 k-points) on 16 vCPUs, summing to 12 min.", "r²SCAN+U+rVV10 single point, 2 runs (12 atoms, 18 k-points, spin-polarised, light settings): 14 to 15 s each on 4 vCPUs (Intel Xeon).", "r²SCAN+U+rVV10 search for the lowest filling of the orbitals, 3 runs (12 atoms, spin-polarised, light settings): from 28 s (12 k-points) to 36 s (8 k-points) on 4 vCPUs (Intel Xeon), summing to 98 s.", "r²SCAN+U+rVV10 relaxation, 4 runs (12 atoms, spin-polarised): from 17 s (32 k-points, 2 steps) to 36 s (24 k-points, 14 steps) on 16 vCPUs (Intel Xeon), summing to 95 s.", "r²SCAN+U+rVV10 single point with band energies, 4 runs (12 atoms, spin-polarised): from 21 s (45 k-points, bands at 17 k-points) to 78 s (144 k-points, bands at 196 k-points) on 16 vCPUs (Intel Xeon), summing to 3.1 min.", "r²SCAN+U+rVV10+SOC single point with band energies (12 atoms, 45 k-points, bands at 17 k-points): 52 s on 16 vCPUs (Intel Xeon).", "Together these used 4.8 vCPU-hours."]}}